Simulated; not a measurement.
{"material": "amorphous SiO₂/largely crystalline HfO₂ with an oxide layer of 75% W and 25% Ce", "family": "dipole layers between amorphous silica and largely crystalline hafnia", "design": {"dopant": "W", "codopant": "Ce", "share": 25}, "added_cations_1e14_per_cm2": {"Ce": 1.81, "W": 5.44}, "method": "Learned potentials made this structure. NEP89 quenched the two films, and PET-MAD relaxed them, and then, with every mass set to 25 u, melted the middle of the stack at 5000 K, held it at 3200 K for 4.5 ps, cooled it to 1400 K in 9 ps and then to 100 K, and relaxed it. r²SCAN at 500 eV (PAW, Γ point, dipole correction) then relaxed it for up to 12 steps, towards 0.12 eV/Å. Atoms tagged 0 stayed where the potentials put them, and those tagged 2 moved as one body. The undoped stacks' and crystalline oxides' values were calculated beforehand in the DFT code, with the same PAW files. A threshold shift is the vacuum step of a blank, which is the same stack with a layer of HfO₂, less this stack's.", "check_against_measurements": "This method missed its check: for six elements, differences between mean shifts were 0.32 V off, where 0.25 was allowed and predicting no change gives 0.44. That supports a large change's direction, and not its size. The other quantities are unchecked. No measured shift was compared for Ce. No measured shift was compared for W.", "limits": "There is no silicon channel, gate metal or fixed charge, and the layer was put at the interface by hand. The potentials have no explicit long-range electrostatics. PET-MAD's energies favour large dipoles more than r²SCAN's do, so it probably exaggerates differences between layers. The slab's free faces can set its gap. The melt's height is fixed by an assumed volume for each oxide, which the added thickness mostly repeats.", "note": "This is one small glass. Its step scatters from glass to glass by 0.6 to 1.2 V, depending on the layer, so only the mean of many is a prediction. A state's shares are as the DFT code divides it among the atoms, and another division would give other shares.", "zero_of_the_shifts": "The blank only adds HfO₂ to HfO₂, which should shift nothing, yet its vacuum step lies 0.26 ± 0.05 V from that of the stack with no layer, for an unknown cause. So the zero of these shifts is unsure by about that much, and those from the blank were mostly more negative than the measured ones.", "threshold_shift_of_all_cells_V": {"mean": -0.38, "standard_error": 0.066, "cells": 123, "mean_from_the_stack_with_no_layer": -0.108}, "r2SCAN": {"vacuum_step_hafnia_less_silica_eV": -0.638, "slab_gap_eV": 0.852, "highest_filled_state_shares": {"O": 0.94, "Si": 0.0, "Hf": 0.06, "W": 0.0, "Ce": 0.0}, "lowest_empty_state_shares": {"O": 0.03, "Si": 0.0, "Hf": 0.0, "W": 0.0, "Ce": 0.96}, "threshold_shift_V": -1.184, "largest_force_left_eV_per_angstrom": 0.27, "dopants": {"Ce": {"effective_coordination_number": 4.87, "oxygen_bond_angstrom": 2.238, "share_of_its_oxygens_on_Si": 0.3, "share_of_its_oxygens_on_Hf": 0.2}, "W": {"effective_coordination_number": 4.48, "oxygen_bond_angstrom": 1.833, "share_of_its_oxygens_on_Si": 0.11, "share_of_its_oxygens_on_Hf": 0.57}}, "Si_O_Si_bridges": 45, "oxygens_on_one_Si": 6, "O_O_bonds": 0}, "structure_from_the_learned_potentials": {"cell_angstrom": [10.5, 10.5, 30.0], "elements": "O O Si O O O O O O Si Si Si Si O O Si O Si O O O Si Si O O Si O O Si O O O O Si O Si Si O O Si O O O O O O O O Si O O O Si O O O O Si Si Si Si O Si Si O O O O O Si O O Hf O O Hf O Hf Hf O O O Hf Hf O O Hf O Hf O Hf O O O Hf O Hf O O O O O Hf O O O O O O O O O O O O O O O O Hf O O Hf Hf O O O Hf O O Hf Hf O O O Hf O O Hf Hf O Hf Hf Hf W W O O O O W O O O O W O O O W O O O O O O Ce O O O W Ce O O", "tags": "110010010100100011101110111010101001111001101001011001010110000100111010212121212121211122222212111112212222111211112111111211222211222212212122111111111111111111111111111111", "positions_angstrom": [[6.637, 3.897, 16.835], [4.308, 8.656, 9.603], [0.344, 5.976, 5.958], [9.718, 9.804, 5.147], [3.209, 0.26, 10.831], [4.152, 6.838, 7.645], [7.251, 0.693, 5.031], [7.945, 5.696, 8.884], [0.529, 8.757, 7.265], [6.692, 10.133, 11.169], [0.458, 9.596, 8.637], [3.5, 6.407, 6.218], [5.698, 5.299, 11.636], [6.832, 5.11, 6.508], [0.654, 3.058, 7.69], [5.507, 4.121, 6.376], [6.794, 10.24, 9.544], [9.428, 8.832, 11.046], [5.896, 3.808, 12.342], [6.113, 8.684, 7.65], [1.924, 2.35, 9.806], [5.327, 3.579, 9.464], [8.461, 5.888, 10.414], [4.323, 5.068, 5.761], [9.189, 7.273, 10.746], [3.019, 9.213, 10.423], [4.421, 2.394, 10.034], [5.189, 3.599, 7.884], [0.608, 2.087, 8.967], [5.562, 2.706, 5.504], [7.725, 9.441, 15.824], [8.28, 10.356, 7.234], [6.281, 1.134, 11.66], [6.818, 10.139, 7.917], [4.544, 0.043, 5.114], [0.784, 9.345, 13.527], [3.106, 1.87, 10.77], [5.649, 9.093, 11.885], [9.667, 9.449, 9.572], [5.759, 1.071, 5.668], [3.595, 9.379, 7.265], [4.938, 6.476, 12.454], [6.819, 3.151, 9.996], [9.48, 6.137, 6.888], [1.997, 10.422, 13.556], [8.721, 3.647, 7.238], [3.735, 7.748, 5.256], [1.693, 9.042, 9.543], [0.486, 8.895, 5.631], [9.893, 2.28, 10.022], [7.185, 5.867, 11.39], [1.92, 6.02, 6.436], [4.563, 8.34, 8.069], [7.208, 0.677, 13.927], [1.916, 9.595, 5.186], [4.963, 4.995, 10.205], [0.292, 7.362, 5.062], [4.539, 8.077, 12.54], [6.811, 2.662, 11.569], [8.717, 0.44, 5.763], [3.476, 9.358, 5.637], [0.119, 4.393, 5.479], [10.071, 3.192, 6.473], [9.674, 3.228, 11.324], [9.642, 1.796, 5.761], [0.574, 0.648, 8.261], [3.115, 8.289, 11.746], [0.193, 9.011, 12.041], [8.341, 2.733, 12.09], [8.234, 5.179, 7.375], [8.152, 9.611, 11.667], [5.866, 0.78, 7.264], [6.637, 5.809, 23.442], [6.414, 0.389, 21.299], [4.888, 6.922, 23.152], [8.442, 4.126, 20.829], [6.635, 4.436, 24.915], [4.774, 3.992, 20.704], [1.389, 3.145, 24.543], [6.673, 3.022, 21.006], [3.138, 4.436, 24.913], [6.508, 5.578, 21.164], [8.388, 8.395, 24.538], [0.895, 4.261, 17.12], [1.39, 9.65, 22.956], [2.663, 3.323, 17.591], [8.71, 9.474, 20.946], [4.241, 4.952, 16.14], [3.136, 5.809, 23.44], [3.137, 9.686, 24.914], [10.138, 0.562, 23.438], [10.138, 4.438, 24.915], [3.138, 1.995, 24.969], [6.638, 7.245, 24.967], [3.115, 6.717, 19.627], [1.389, 4.4, 22.959], [1.354, 3.974, 20.913], [10.263, 8.187, 21.135], [10.116, 3.054, 20.827], [4.926, 7.651, 19.614], [1.222, 8.057, 14.381], [8.386, 4.4, 22.96], [8.388, 3.145, 24.542], [5.184, 2.693, 18.932], [10.138, 1.997, 24.967], [3.137, 7.245, 24.965], [4.888, 1.674, 23.152], [10.138, 7.248, 24.966], [10.261, 0.187, 21.422], [8.866, 2.091, 15.562], [8.148, 2.99, 18.976], [8.386, 9.65, 22.954], [6.901, 8.36, 21.017], [3.123, 8.143, 21.16], [0.222, 2.246, 17.618], [1.422, 7.79, 19.272], [8.387, 6.925, 23.151], [3.061, 5.507, 21.235], [2.884, 2.388, 14.655], [4.806, 9.452, 20.859], [8.476, 5.629, 19.416], [7.4, 1.22, 17.349], [7.792, 9.608, 17.868], [6.637, 0.559, 23.442], [9.792, 10.129, 17.038], [3.19, 0.17, 21.346], [10.137, 9.688, 24.908], [1.389, 8.395, 24.539], [4.887, 9.647, 22.958], [1.389, 1.677, 23.152], [10.23, 6.764, 19.72], [1.544, 9.442, 20.877], [4.889, 4.398, 22.957], [6.638, 1.995, 24.968], [6.638, 9.686, 24.914], [4.888, 8.393, 24.541], [8.432, 0.269, 19.446], [8.387, 1.676, 23.151], [3.137, 0.56, 23.443], [6.734, 1.501, 19.608], [1.387, 6.925, 23.15], [6.874, 6.941, 19.681], [10.137, 5.81, 23.443], [4.889, 3.144, 24.54], [1.822, 3.426, 13.606], [8.109, 3.018, 17.129], [4.723, 2.167, 16.292], [4.433, 5.089, 18.994], [3.616, 7.468, 17.346], [1.171, 0.112, 19.193], [4.428, 3.585, 17.286], [1.108, 5.117, 19.119], [9.53, 4.742, 10.796], [3.055, 2.994, 20.794], [9.949, 10.201, 14.152], [8.477, 0.356, 15.008], [0.378, 3.167, 12.406], [9.354, 4.346, 16.994], [10.198, 5.56, 21.338], [0.74, 0.55, 17.56], [8.697, 8.16, 19.089], [6.472, 7.957, 17.734], [4.828, 9.846, 16.337], [1.42, 6.004, 16.412], [2.912, 2.537, 12.206], [3.607, 9.664, 18.949], [3.68, 0.425, 14.745], [2.508, 5.038, 13.512], [4.199, 8.409, 14.086], [0.789, 3.678, 15.081], [4.718, 8.844, 17.797], [2.83, 6.765, 15.162], [2.07, 0.231, 16.437], [5.984, 10.099, 18.894]]}, "structure_after_r2SCAN": {"cell_angstrom": [10.5, 10.5, 30.0], "elements": "O O Si O O O O O O Si Si Si Si O O Si O Si O O O Si Si O O Si O O Si O O O O Si O Si Si O O Si O O O O O O O O Si O O O Si O O O O Si Si Si Si O Si Si O O O O O Si O O Hf O O Hf O Hf Hf O O O Hf Hf O O Hf O Hf O Hf O O O Hf O Hf O O O O O Hf O O O O O O O O O O O O O O O O Hf O O Hf Hf O O O Hf O O Hf Hf O O O Hf O O Hf Hf O Hf Hf Hf W W O O O O W O O O O W O O O W O O O O O O Ce O O O W Ce O O", "tags": "110010010100100011101110111010101001111001101001011001010110000100111010212121212121211122222212111112212222111211112111111211222211222212212122111111111111111111111111111111", "positions_angstrom": [[6.768, 3.214, 17.0], [4.318, 8.674, 9.596], [0.344, 5.976, 5.958], [9.718, 9.804, 5.147], [3.199, 0.201, 10.926], [4.152, 6.838, 7.645], [7.251, 0.693, 5.031], [7.994, 5.646, 8.905], [0.529, 8.757, 7.265], [6.682, 10.041, 11.185], [0.458, 9.596, 8.637], [3.5, 6.407, 6.218], [5.771, 5.193, 11.621], [6.832, 5.11, 6.508], [0.654, 3.058, 7.69], [5.507, 4.121, 6.376], [6.789, 10.22, 9.555], [9.451, 8.766, 11.072], [6.015, 3.721, 12.34], [6.113, 8.684, 7.65], [2.18, 2.261, 9.539], [5.437, 3.447, 9.449], [8.53, 5.823, 10.434], [4.323, 5.068, 5.761], [9.282, 7.204, 10.732], [3.015, 9.171, 10.429], [4.625, 2.175, 9.989], [5.189, 3.599, 7.884], [0.722, 2.079, 8.95], [5.562, 2.706, 5.504], [7.888, 8.8, 15.799], [8.28, 10.356, 7.234], [6.411, 1.047, 11.754], [6.818, 10.139, 7.917], [4.544, 0.043, 5.114], [0.656, 9.297, 13.658], [3.226, 1.79, 10.646], [5.586, 9.028, 11.895], [9.694, 9.431, 9.612], [5.759, 1.071, 5.668], [3.595, 9.379, 7.265], [4.951, 6.361, 12.386], [6.937, 3.05, 9.994], [9.48, 6.137, 6.888], [1.906, 10.327, 13.739], [8.721, 3.647, 7.238], [3.735, 7.748, 5.256], [1.704, 9.046, 9.528], [0.486, 8.895, 5.631], [10.15, 2.255, 10.141], [7.235, 5.82, 11.383], [1.92, 6.02, 6.436], [4.563, 8.34, 8.069], [6.714, 0.157, 14.245], [1.916, 9.595, 5.186], [5.029, 4.833, 10.211], [0.292, 7.362, 5.062], [4.498, 7.934, 12.487], [6.932, 2.572, 11.58], [8.717, 0.44, 5.763], [3.476, 9.358, 5.637], [0.119, 4.393, 5.479], [10.071, 3.192, 6.473], [9.813, 3.187, 11.427], [9.642, 1.796, 5.761], [0.574, 0.648, 8.261], [3.087, 8.158, 11.682], [0.169, 8.982, 12.122], [8.457, 2.63, 12.108], [8.234, 5.179, 7.375], [8.115, 9.452, 11.676], [5.866, 0.78, 7.264], [6.758, 4.954, 23.482], [6.536, -0.478, 21.293], [5.009, 6.067, 23.191], [8.618, 3.27, 20.857], [6.756, 3.58, 24.954], [4.948, 3.164, 20.789], [1.51, 2.29, 24.582], [6.861, 2.169, 21.098], [3.26, 3.581, 24.952], [6.558, 4.743, 21.173], [8.509, 7.54, 24.578], [1.067, 3.612, 17.122], [1.512, 8.795, 22.995], [2.713, 2.537, 17.729], [8.792, 8.662, 20.964], [4.329, 4.161, 16.301], [3.258, 4.954, 23.479], [3.258, 8.83, 24.954], [10.259, -0.293, 23.478], [10.259, 3.583, 24.954], [3.259, 1.14, 25.008], [6.759, 6.39, 25.006], [3.187, 5.937, 19.654], [1.51, 3.544, 22.998], [1.53, 3.188, 20.946], [10.338, 7.369, 21.196], [10.299, 2.246, 20.766], [5.031, 6.838, 19.615], [1.098, 7.943, 14.471], [8.507, 3.545, 22.999], [8.509, 2.29, 24.581], [5.334, 1.882, 19.042], [10.259, 1.142, 25.006], [3.258, 6.389, 25.004], [5.009, 0.818, 23.191], [10.259, 6.393, 25.006], [10.363, -0.64, 21.435], [8.674, 1.842, 15.362], [8.264, 2.124, 18.949], [8.507, 8.794, 22.994], [6.998, 7.521, 21.029], [3.21, 7.331, 21.18], [0.173, 1.555, 17.478], [1.513, 7.092, 19.332], [8.508, 6.069, 23.19], [3.197, 4.709, 21.265], [3.404, 2.111, 14.323], [4.876, 8.566, 20.944], [8.594, 4.81, 19.506], [7.871, 0.423, 17.051], [8.043, 8.765, 17.826], [6.758, -0.296, 23.481], [10.131, 9.184, 17.259], [3.299, -0.668, 21.4], [10.258, 8.833, 24.947], [1.51, 7.54, 24.578], [5.008, 8.792, 22.997], [1.51, 0.821, 23.191], [10.343, 5.978, 19.783], [1.618, 8.696, 20.899], [5.01, 3.542, 22.996], [6.76, 1.14, 25.007], [6.759, 8.831, 24.953], [5.009, 7.538, 24.58], [8.562, -0.541, 19.431], [8.508, 0.821, 23.19], [3.258, -0.296, 23.482], [6.871, 0.682, 19.667], [1.508, 6.07, 23.189], [6.97, 6.111, 19.702], [10.258, 4.955, 23.482], [5.01, 2.289, 24.58], [2.076, 3.16, 13.607], [8.336, 2.466, 17.119], [4.775, 1.373, 16.44], [4.544, 4.246, 19.022], [3.663, 6.767, 17.388], [1.397, -0.439, 19.286], [4.48, 2.868, 17.451], [1.33, 4.433, 19.144], [9.587, 4.677, 10.85], [3.211, 2.192, 20.884], [9.792, 10.029, 14.298], [8.177, -0.03, 15.143], [0.477, 3.163, 12.55], [9.526, 3.832, 17.113], [10.346, 4.726, 21.371], [0.862, -0.11, 17.647], [8.803, 7.327, 19.125], [6.599, 7.159, 17.726], [4.764, 9.02, 16.322], [1.441, 5.43, 16.396], [2.937, 2.639, 11.966], [3.866, 8.95, 19.026], [3.82, 0.062, 14.857], [2.588, 4.836, 13.758], [4.082, 8.195, 14.03], [1.139, 2.986, 15.171], [4.892, 8.098, 17.815], [2.621, 6.652, 15.275], [2.209, -0.34, 16.514], [6.236, 9.413, 18.642]]}, "run_times": ["melt and quench of 2 cells with the learned potential PET-MAD, 64 runs (174 atoms): 2,205 to 5,605 s each on 4 vCPUs (AMD EPYC, Intel Xeon).", "r²SCAN relaxation, 128 runs (174 atoms): 479 to 16,549 s each on 16 vCPUs (AMD EPYC, Intel Xeon).", "HSE06 single point, 4 runs (174 atoms): 662 to 1,140 s each on 16 vCPUs (AMD EPYC, Intel Xeon)."]}